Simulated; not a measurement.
{"formula": "LuNiC2", "space_group": "Amm2", "property": "relaxed structure and formation energy", "method": {"name": "r²SCAN", "program": "dft", "known_error": "On alloys and other crystals with few anions or none in our tests, it missed measured formation enthalpies by 0.05 eV per atom and volumes by 1.5% on average. Its competing phases and elements may have used one too. Put on one zero, their energies agreed within 0.13 meV per atom in nine of ten, but about one magnetic run in fifty ended in another state."}, "notes": ["A learned potential took the relaxation's first steps, and DFT finished it. No distortion of lower symmetry was looked for, except any that an order of spins or orbitals brings, so the crystal may be unstable against one.", "The hull is built from a list of measured and predicted phases of these elements, in the same method. Most of those were relaxed by a learned potential and then loosely by DFT, which in a few left the potential's cell as it was.", "In our tests the cohesive energies of 22 transition metals missed by 0.4 eV per atom on average, and a compound carries its elements' errors in proportion.", "The states at the Fermi level are averaged over about 0.1 eV.", "Our list of phases has no other structure of this formula, so none was compared."], "structure": {"cell": {"a": 3.462, "b": 4.456, "c": 5.921}, "sites": [["Lu", "2a", 0, 0, 0], ["Ni", "2b", 0.5, 0, 0.3908], ["C", "4e", 0.5, 0.154, 0.7003]], "relaxed_in": "r²SCAN", "before_relaxation": {"source": "a calculated one from the Materials Project", "space_group": "Amm2", "cell": {"a": 3.448, "b": 4.457, "c": 5.914}, "sites": [["Lu", "2a", 0, 0, 0], ["Ni", "2b", 0.5, 0, 0.3907], ["C", "4e", 0.5, 0.1541, 0.7007]]}}, "values": {"formation_energy_eV_per_atom": -0.414, "energy_above_hull_meV_per_atom": 0, "cohesive_energy_eV_per_atom": 6.47, "band_gap_eV": 0.0, "states_at_fermi_level_per_eV_per_atom": 0.22, "unenhanced_sommerfeld_coefficient_mJ_per_K2_per_mol_of_atoms": 0.53, "density_g_per_cm3": 9.37, "volume_Å3_per_atom": 11.42, "magnetic_order": "none", "dimensions_of_bonding": 3, "is_polar": true, "nearest_neighbours_Å": {"C–C": 1.37, "Ni–C": 1.91, "Lu–C": 2.57}, "neighbours": {"Lu": "8 C (4 at 2.57 and 4 at 2.60 Å) and 6 Ni at 2.89 Å", "Ni": "4 C (2 at 1.91 and 2 at 1.96 Å) and 6 Lu at 2.89 Å", "C": "1 C at 1.37 Å, 2 Ni at 1.91 and 1.96 Å and 4 Lu (2 at 2.57 and 2 at 2.60 Å)"}, "shortest_distances_of_other_pairs_Å": {"Lu–Lu": 3.46, "Ni–Ni": 3.46}, "lowest_mixture_of_other_formulas": [{"formula": "Lu4Ni2C5", "space_group": "Pmm2", "share_of_atoms": 0.516, "formation_energy_eV_per_atom": -0.51, "structure_is_from": "the Materials Project"}, {"formula": "Lu2Ni5C3", "space_group": "P4/mbm", "share_of_atoms": 0.312, "formation_energy_eV_per_atom": -0.346, "structure_is_by_analogy": true}, {"formula": "C", "share_of_atoms": 0.172}], "energy_above_that_mixture_meV_per_atom": -43}, "notes_on_the_results": {"notes": ["The formation energy is relative to hcp Lu (ferromagnetic in r²SCAN, unlike the real metal; the moments lower it by about 25 meV per atom), ferromagnetic fcc Ni and graphite.", "The relaxed crystal is itself among the listed phases, one from the Materials Project, and the Materials Project or the COD lists a sample in its space group.", "No lower state came from starting with parallel spins."]}, "run_times": {"relaxation_and_ground_state": ["r²SCAN single point, 4 runs (4 atoms): from 7 s (192 k-points, spin-polarised) to 12 s (640 k-points, spin-polarised, light settings) on 4 vCPUs (AMD EPYC), summing to 37 s.", "r²SCAN relaxation (4 atoms, 900 k-points, 6 steps): 19 s on 4 vCPUs (AMD EPYC).", "r²SCAN relaxation (4 atoms, 4,500 k-points, 5 steps): 17 s on 16 vCPUs (AMD EPYC).", "r²SCAN single point with band energies (4 atoms, 972 k-points, bands at 726 k-points): 20 s on 4 vCPUs (AMD EPYC).", "Together these used 9.6 vCPU-minutes."]}}